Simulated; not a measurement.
{"formula": "Cs3K2UO6", "space_group": "C2/m", "property": "plasma frequency and Fermi velocity", "method": {"name": "r²SCAN", "program": "The DFT code and BoltzTraP2 26.3.1", "known_error": "In our tests on 28 metals, its plasma frequencies missed the measured ones by 13% in the median and were mostly too high, most of all in the magnets Fe and FeSn, at 1.7 and 2.6 times the measured."}, "notes": ["BoltzTraP2 interpolated the bands from 654 irreducible k-points. The sums over the Fermi surface are at 300 K, without spin–orbit coupling. The plasma frequency is Drude's, unscreened. All electrons are taken to have one mean free path λ, which isn't calculated. Correlations that make electrons heavier are left out.", "In reality an actinide's 5f bands are much changed by spin–orbit coupling and by correlation, which are left out, so these figures are only a rough guide wherever those bands reach the Fermi level.", "These are the figures of the magnetic order that is given, and can change much with that order.", "The remaining notes are on the crystal's structure and ground state.", "Without a U, r²SCAN can turn an insulating oxide or halide with moments into a metal.", "r²SCAN can give a metal moments that are too large, or that the real one lacks, and can choose the wrong order."], "caution": "The crystal's structure or ground state is in some doubt; see the notes after the results.", "structure": {"cell": {"a": 6.739, "b": 11.518, "c": 6.876, "beta": 107.43}, "sites": [["Cs", "2a", 0, 0, 0], ["Cs", "4g", 0, 0.326, 0], ["K", "4h", 0, 0.1655, 0.5], ["U", "2d", 0, 0.5, 0.5], ["O", "4i", 0.3051, 0, 0.6847], ["O", "8j", 0.1899, 0.375, 0.6779]], "relaxed_in": "r²SCAN", "starting_structure": "a calculated one from the Alexandria database"}, "values": {"plasma_frequency_eV": 0.53, "rms_fermi_velocity_1e5_m_per_s": 0.98, "resistivity_times_mean_free_path_1e-16_ohm_m2": 188, "lowest_plasma_frequency_eV": 0.36, "highest_plasma_frequency_eV": 0.72, "resistivity_times_mean_free_path_along_best_axis_1e-16_ohm_m2": 116, "resistivity_times_mean_free_path_along_worst_axis_1e-16_ohm_m2": 336, "spin_polarisation_of_current_percent": -100}, "ground_state": {"method": "r²SCAN", "program": "dft", "energy_above_hull_meV_per_atom": 59, "magnetic_order": "ferromagnetic", "kind_of_order_is_decided_in_this_method": false}, "notes_on_the_results": {"notes": ["The plasma frequency is 0.72 eV at 6° from the normal to the ab plane, 0.46 along b and 0.36 at 6° from a, with a root mean square of 0.53.", "The resistivity times λ is 116 × 10⁻¹⁶ Ω m² at 9° from the normal to the ab plane, 231 along b and 336 at 9° from a, with a harmonic mean of 188.", "The mean plasma frequency is 0.01 eV for the majority spin and 0.53 eV for the minority spin, which add in squares. In these sums the two spins have 0.00 and 0.24 states per eV and atom. With one relaxation time, the current's spin polarisation is 100%, in favour of the minority spin.", "The remaining notes are on the crystal's structure and ground state.", "The magnetic order is undecided, since a rougher run with opposed spins, which are slight within the atomic spheres, ended near or below parallel spins and wasn't followed up.", "The ground state's Fermi level lies about 0.3 eV below a gap of about 2.2 eV, with 1 hole between them for every 12 atoms.", "Spin–orbit coupling takes the ground state's density of states at the Fermi level from 0.30 to 0.47 per eV per atom."]}, "run_times": {"this_property": ["r²SCAN single point with band energies, 5 runs (12 atoms, 360 k-points, spin-polarised): from 43 s (bands at 86 k-points) to 92 s (bands at 320 k-points) on 16 vCPUs (Intel Xeon), summing to 5.5 min.", "BoltzTraP2, band interpolation and Boltzmann transport, 3 runs (12 atoms, 9 bands): from 3 s (86 irreducible k-points) to 4 s (654 irreducible k-points) on 4 vCPUs (Intel Xeon), summing to 11 s.", "Together these used 89 vCPU-minutes."]}}